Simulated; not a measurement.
{"formula": "Ta2Rh2Pt", "space_group": "C2/m", "property": "orbital make-up of the electronic states", "method": {"name": "r²SCAN, with Löwdin's projections of the states", "program": "our DFT code", "known_error": "In our tests on 61 crystals, our DFT code and VASP agreed within 0.05 eV on a centre and 1 point on a share nine times in ten, but another choice of orbitals often changes a share by 10 to 60% of itself, and typically moves a centre by 0.1 eV, or by 0.3 for an early metal's d and 0.7 for a metal's p."}, "notes": ["Our DFT code projects the states on free atoms' orbitals, made orthogonal by Löwdin's method, and our own script averages over energy, so counts and shares are approximate.", "A shell's centre is the mean energy of the middle 80% of its filled states, over all its element's atoms, and its marks are the means around their 10% and 90% points. Its count includes its share of the bonds, so a formally empty shell has one too.", "Energies are from the Fermi level, and states are counted down to −12 eV, or −17 for Ta 5d. A shell may have gaps between its marks, so its centre is a mean and needn't be a level. Weight in a distant band can pull a mark far out, and the centre too.", "Densities of states are of both spins, and are converged to about 5%, except beside narrow peaks and in dips. Those at the Fermi level are averaged over about 0.1 eV, so beside a steep edge they take in its tail.", "The rest of the states lies in shells that aren't named, such as most elements' outer s, or in no orbital, as between the atoms. Most metals' empty p shells aren't projected on, so their neighbours' counts and shares take in part of that weight.", "These states are calculated without spin–orbit coupling, which would split Pt 5d and Ta 5d."], "values": {"filled_shells": {"Ta 5d": {"electrons_per_atom": 3.9, "centre_eV": -3.0, "lower_mark_eV": -5.8, "upper_mark_eV": -0.5}, "Rh 4d": {"electrons_per_atom": 8.2, "centre_eV": -3.03, "lower_mark_eV": -5.4, "upper_mark_eV": -1.2}, "Pt 5d": {"electrons_per_atom": 8.8, "centre_eV": -4.28, "lower_mark_eV": -5.8, "upper_mark_eV": -1.7}}, "states_at_the_fermi_level_per_eV_per_atom": 0.67, "mean_states_per_eV_per_atom_in_ranges_from_the_fermi_level": {"−1.5 to 0 eV": 0.84, "−0.3 to 0 eV": 0.61, "0 to 0.3 eV": 0.71, "0 to 1.5 eV": 0.76}, "shares_at_the_fermi_level_percent": {"Ta 5d": 49, "Rh 4d": 27, "Pt 5d": 10, "the rest": 14}, "states_at_the_fermi_level_per_eV_per_atom_of_its_element": {"Ta 5d": 0.82, "Rh 4d": 0.45, "Pt 5d": 0.32}}, "structure": {"cell": {"a": 8.88, "b": 3.907, "c": 6.246, "beta": 134.06}, "sites": [["Ta", "4i", 0.42, 0, 0.2102], ["Rh", "4i", 0.1977, 0, 0.6099], ["Pt", "2a", 0, 0, 0]], "relaxed_in": "r²SCAN", "starting_structure": "a calculated one from the Alexandria database"}, "ground_state": {"method": "r²SCAN", "program": "our DFT code", "energy_above_hull_meV_per_atom": 86, "magnetic_order": "none"}, "notes_on_the_results": {"notes": ["Within 1.5 eV of the Fermi level the density of states, per eV and atom and averaged over about 0.1 eV, is highest (1.37) at −1.35 eV. Within 1.5 eV of the Fermi level it is lowest (0.49) at −0.65 eV."]}, "run_times": {"this_property": ["Our DFT code, r²SCAN single point with density of states (5 atoms, 11×11×11 k-mesh, 20×20×20 k-mesh for the density of states): 56 s on 16 vCPUs (AMD EPYC)."]}}